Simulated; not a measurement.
{"formula": "Y8RuCu2", "space_group": "C2/m", "property": "Bader charges", "method": {"name": "r²SCAN, with Bader's analysis of the density", "program": "our DFT code", "known_error": "In our tests on over 100 crystals, our DFT code's and VASP's mean charges of an element differed by 0.01 e in the median, and by about 0.3 e at most, in perchlorates, where our DFT code's match a calculation with all the electrons."}, "notes": ["Sites are numbered by element in the order of the structure's list, and are given only where an element's atoms differ by 0.05 e or more.", "A Bader charge is not an oxidation state: in a salt it's usually smaller, and in an alloy it also counts how the atoms share the space.", "Our own script averages the atoms' charges, and gives any maximum of the density on a bond between two like atoms of a non-metal or metalloid to those atoms.", "Electrons between the atoms, as in an electride, count as an atom's unless the density has a maximum there."], "caution": "The crystal's structure or ground state is in some doubt; see the notes after the results.", "values": {"mean_charges_e": {"Y": 1.1, "Ru": -3.56, "Cu": -2.62}, "charges_of_unlike_sites_e": {"Y1": 0.88, "Y2": 1.26, "Y3": 1.09, "Y4": 1.17}, "mean_basin_volumes_Å3": {"Y": 21.1, "Ru": 44.1, "Cu": 35.5}}, "structure": {"cell": {"a": 17.311, "b": 5.145, "c": 6.685, "beta": 107.67}, "sites": [["Y", "4i", 0.0899, 0, 0.4374], ["Y", "4i", 0.1676, 0, 0.9758], ["Y", "4i", 0.3031, 0, 0.6779], ["Y", "4i", 0.4662, 0, 0.2031], ["Ru", "2a", 0, 0, 0], ["Cu", "4i", 0.3162, 0, 0.2809]], "relaxed_in": "r²SCAN", "starting_structure": "a calculated one from the Alexandria database"}, "ground_state": {"method": "r²SCAN", "program": "our DFT code", "energy_above_hull_meV_per_atom": 32, "magnetic_order": "ferromagnetic", "kind_of_order_is_decided_in_this_method": false}, "notes_on_the_results": {"notes": ["The remaining notes are on the crystal's structure and ground state.", "The magnetic order is undecided, since a rougher run with opposed spins, which are slight within the atomic spheres, ended near or below parallel spins and wasn't followed up. DFT often gives a metal weak moments that the real one lacks, so this one's may not be real."]}, "run_times": {"this_property": ["Our DFT code, r²SCAN single point with Bader charges (11 atoms, 320 k-points, spin-polarised): 65 s on 16 vCPUs (AMD EPYC)."]}}